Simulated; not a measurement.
{"formula": "Sr8Mn2FeN8", "space_group": "C2/m", "property": "electric field gradients and quadrupole couplings", "method": {"name": "r²SCAN", "program": "dft", "known_error": "In our tests on 74 crystals, none a known magnet or with a U, 83 quadrupole couplings lay typically 10% from the measured ones, but small ones can be far off, and in four salts with nearly degenerate d orbitals Fe's Mössbauer splittings were mostly 1.6 to 3 times too large."}, "notes": ["The gradients are for atoms at rest. Vzz is the tensor's principal value of largest size. A coupling is the size of eQVzz/h, for the isotope's tabulated quadrupole moment Q (Stone, IAEA, INDC(NDS)-0833, 2021). A site's number counts its element's sites in the structure's order.", "The gradients are those of the magnetic state, whose order, uneven filling of the orbitals or slight distortion can give a site a gradient or an asymmetry that the structure's symmetry forbids. Where it makes a site's atoms differ, the largest is given. An NQR line leaves out the hyperfine field of that order, which would split it.", "The remaining notes are on the crystal's structure and ground state.", "r²SCAN can give a metal moments that are too large, or that the real one lacks, and can choose the wrong order."], "caution": "Some of these results are doubtful; see the notes after them.", "structure": {"cell": {"a": 18.745, "b": 5.308, "c": 7.527, "beta": 106.21}, "sites": [["Sr", "4i", 0.0964, 0, 0.4667], ["Sr", "4i", 0.1667, 0, 0.9667], ["Sr", "4i", 0.3008, 0, 0.6929], ["Sr", "4i", 0.472, 0, 0.2446], ["Mn", "4i", 0.3122, 0, 0.2929], ["Fe", "2a", 0, 0, 0], ["N", "4i", 0.0251, 0, 0.7825], ["N", "4i", 0.2247, 0, 0.3289], ["N", "4i", 0.3225, 0, 0.075], ["N", "4i", 0.3923, 0, 0.4864]], "relaxed_in": "r²SCAN", "starting_structure": "a calculated one from the Materials Project"}, "values": {"sites": {"Sr1": {"Vzz_1e21_V_per_m2": -7.12, "asymmetry": 0.97, "isotope": "87Sr", "quadrupole_coupling_size_MHz": 52.5, "highest_NQR_line_MHz": 8.04}, "Sr2": {"Vzz_1e21_V_per_m2": 9.74, "asymmetry": 0.79, "isotope": "87Sr", "quadrupole_coupling_size_MHz": 71.8, "highest_NQR_line_MHz": 11.3}, "Sr3": {"Vzz_1e21_V_per_m2": 8.66, "asymmetry": 0.26, "isotope": "87Sr", "quadrupole_coupling_size_MHz": 63.9, "highest_NQR_line_MHz": 10.6}, "Sr4": {"Vzz_1e21_V_per_m2": -8.87, "asymmetry": 0.87, "isotope": "87Sr", "quadrupole_coupling_size_MHz": 65.4, "highest_NQR_line_MHz": 10.2}, "Mn": {"Vzz_1e21_V_per_m2": -2.31, "asymmetry": 0.11, "Vzz_axis": "at 75° to its shortest bond (to N)", "isotope": "55Mn", "quadrupole_coupling_size_MHz": 18.5, "highest_NQR_line_MHz": 5.53}, "Fe": {"Vzz_1e21_V_per_m2": -18.1, "asymmetry": 0.03}, "N1": {"Vzz_1e21_V_per_m2": -0.9, "asymmetry": 0.23, "isotope": "14N", "quadrupole_coupling_size_MHz": 0.445, "highest_NQR_line_MHz": 0.359}, "N2": {"Vzz_1e21_V_per_m2": 1.32, "asymmetry": 0.31, "isotope": "14N", "quadrupole_coupling_size_MHz": 0.652, "highest_NQR_line_MHz": 0.538}, "N3": {"Vzz_1e21_V_per_m2": 1.78, "asymmetry": 0.84, "isotope": "14N", "quadrupole_coupling_size_MHz": 0.879, "highest_NQR_line_MHz": 0.845}, "N4": {"Vzz_1e21_V_per_m2": 0.31, "asymmetry": 0.46, "isotope": "14N", "quadrupole_coupling_size_MHz": 0.155, "highest_NQR_line_MHz": 0.134}}}, "ground_state": {"method": "r²SCAN", "program": "dft", "energy_above_hull_meV_per_atom": 0, "magnetic_order": "ferrimagnetic", "kind_of_order_is_decided_in_this_method": false}, "notes_on_the_results": {"notes": ["By Löwdin's projections, Mn's d orbitals hold 5.55 electrons, and dxy + dx²−y² − (dxz + dyz)/2 − dz² is +0.27, with z along the axis of Vzz. These counts move charge from anions to cations, so they compare only between sites with like neighbours, and to about 0.03 electron. A positive imbalance makes Vzz more positive, but uneven p orbitals, which aren't counted, often outweigh it.", "At Sr1, Sr2, Sr3, Sr4, Fe, N1, N2, N3 and N4, a coarser mesh of k-points may change the gradient by up to a quarter, or by 0.04 × 10²¹ V/m² where it is small.", "Where the asymmetry is near 1, Vzz's sign and axis say little.", "The remaining notes are on the crystal's structure and ground state.", "The magnetic order is undecided, since the lowest states are too close to rank with confidence.", "Without a U, r²SCAN may turn an insulating nitride with moments into a metal: in our tests HSE06 opened a gap of over 0.3 eV in 12 of 40 such metals."]}, "run_times": {"this_property": ["r²SCAN single point with electric field gradients, 2 runs (19 atoms, spin-polarised): 44 s (240 k-points) and 1.7 min (576 k-points) on 16 vCPUs (AMD EPYC).", "r²SCAN single point (19 atoms, 288 k-points, spin-polarised): 73 s on 16 vCPUs (AMD EPYC).", "Together these used 59 vCPU-minutes."]}}